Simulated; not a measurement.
{"formula": "ScZr2Ga9", "space_group": "P4/mmm", "property": "Bader charges", "method": {"name": "r²SCAN, with Bader's analysis of the density", "program": "our DFT code", "known_error": "In our tests on over 100 crystals, our DFT code's and VASP's mean charges of an element differed by 0.01 e in the median, and by about 0.3 e at most, in perchlorates, where our DFT code's match a calculation with all the electrons."}, "notes": ["A Bader charge is not an oxidation state: in a salt it's usually smaller, and in an alloy it also counts how the atoms share the space.", "Our own script averages the atoms' charges, and gives any maximum of the density on a bond between two like atoms of a non-metal or metalloid to those atoms.", "Electrons between the atoms, as in an electride, count as an atom's unless the density has a maximum there."], "structure": {"cell": {"a": 4.074, "c": 12.304}, "sites": [["Sc", "1a", 0, 0, 0], ["Zr", "2g", 0, 0, 0.3336], ["Ga", "1c", 0.5, 0.5, 0], ["Ga", "2e", 0, 0.5, 0.5], ["Ga", "2h", 0.5, 0.5, 0.3322], ["Ga", "4i", 0, 0.5, 0.1643]], "relaxed_in": "r²SCAN", "starting_structure": "a calculated one from the Alexandria database"}, "values": {"mean_charges_e": {"Sc": 1.4, "Zr": 1.29, "Ga": -0.44}, "mean_basin_volumes_Å3": {"Sc": 11.2, "Zr": 14.9, "Ga": 18.1}}, "ground_state": {"method": "r²SCAN", "program": "our DFT code", "energy_above_hull_meV_per_atom": 22, "magnetic_order": "none"}, "run_times": {"this_property": ["Our DFT code, r²SCAN single point with Bader charges (12 atoms, 432 k-points): 34 s on 4 vCPUs (AMD EPYC)."]}}